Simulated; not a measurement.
{"formula": "Tl3YNp2Se6", "space_group": "C2/m", "property": "orbital make-up of the electronic states", "method": {"name": "r²SCAN+rVV10, with Löwdin's projections of the states", "program": "our DFT code", "known_error": "In our tests on 61 crystals, our DFT code and VASP agreed within 0.05 eV on a centre and 1 point on a share nine times in ten, but another choice of orbitals often changes a share by 10 to 60% of itself, and typically moves a centre by 0.1 eV, or by 0.3 for an early metal's d and 0.7 for a metal's p."}, "notes": ["Our DFT code projects the states on free atoms' orbitals, made orthogonal by Löwdin's method, and our own script averages over energy, so counts and shares are approximate.", "A shell's centre is the mean energy of the middle 80% of its filled states, over all its element's atoms, and its marks are the means around their 10% and 90% points. Its count includes its share of the bonds, so a formally empty shell has one too.", "Energies are from the valence-band top, and states are counted down to −12 eV, or −17 for Tl 6s, Tl 6p, Y 4d, Np 6d and Se 4p. A shell may have gaps between its marks, so its centre is a mean and needn't be a level. Weight in a distant band can pull a mark far out, and the centre too.", "In reality the 5f states of Np are much changed by spin–orbit coupling and by correlation, which are left out, so their figures are only a rough guide.", "The shares of the highest filled and the lowest empty state are means over any states that are degenerate with them. Those within 0.3 eV can differ, since a flatter band nearby can outweigh that state.", "The rest of the states lies in shells that aren't named, such as most elements' outer s, or in no orbital, as between the atoms. Most metals' empty p shells aren't projected on, so their neighbours' counts and shares take in part of that weight.", "The d shells of Y and Np are wide enough to take in part of the neighbours' states, so their weight in the filled states can be too high.", "These states are calculated without spin–orbit coupling, which would split Se 4p and Tl 6p.", "The remaining notes are on the crystal's structure and ground state.", "A partly filled 5f shell has several states in r²SCAN, and a calculation can end in one that is up to 0.1 eV per atom above the lowest, with another gap and another ranking of the magnetic orders.", "The ground state's moments on neptunium are the spins alone, without the orbital moments that spin–orbit coupling brings. The real moments on neptunium, and their order, may be quite different, or they may vanish.", "r²SCAN puts the filled 5f levels of neptunium too high and the empty ones too low, so the real gap may be much wider than r²SCAN's.", "With spin–orbit coupling a gap in r²SCAN+rVV10 is usually too narrow, so it needn't be nearer the real one than the gap without.", "r²SCAN+rVV10 can choose the wrong magnetic order, or give one to a crystal that really has none."], "caution": "The crystal's structure or ground state is in some doubt; see the notes after the results.", "values": {"filled_shells": {"Tl 6s": {"electrons_per_atom": 1.9, "centre_eV": -5.23, "lower_mark_eV": -6.6, "upper_mark_eV": -1.9}, "Tl 6p": {"electrons_per_atom": 0.9, "centre_eV": null, "lower_mark_eV": null, "upper_mark_eV": -2.4}, "Y 4d": {"electrons_per_atom": 1.8, "centre_eV": null, "lower_mark_eV": null, "upper_mark_eV": -1.7}, "Np 6d": {"electrons_per_atom": 1.9, "centre_eV": null, "lower_mark_eV": null, "upper_mark_eV": -1.9}, "Np 5f": {"electrons_per_atom": 4.2, "centre_eV": -0.77, "lower_mark_eV": -2.1, "upper_mark_eV": -0.4}, "Se 4p": {"electrons_per_atom": 4.5, "centre_eV": -2.99, "lower_mark_eV": -4.6, "upper_mark_eV": -1.9}}, "shares_within_0.3_eV_of_the_valence_band_top_percent": {"Np 5f": 69, "Se 4p": 24, "Np 6d": 3, "Y 4d": 2, "Tl 6p": 1, "the rest": 1}, "shares_within_0.3_eV_of_the_conduction_band_bottom_percent": {"Np 5f": 60, "Np 6d": 17, "Y 4d": 9, "Tl 6p": 5, "Se 4p": 5, "the rest": 4}, "shares_of_the_highest_filled_state_percent": {"Np 5f": 62, "Se 4p": 35, "Np 6d": 2, "the rest": 1}, "shares_of_the_lowest_empty_state_percent": {"Np 6d": 53, "Y 4d": 24, "Se 4p": 11, "the rest": 11}, "other_spins_edge_below_the_valence_band_top_eV": 0.68, "other_spins_edge_above_the_conduction_band_bottom_eV": 0.3, "top_and_bottom_have_opposite_spins": false}, "structure": {"cell": {"a": 7.323, "b": 12.678, "c": 8.025, "beta": 107.7}, "sites": [["Tl", "2a", 0, 0, 0], ["Tl", "4g", 0, 0.3317, 0], ["Y", "2d", 0, 0.5, 0.5], ["Np", "4h", 0, 0.1664, 0.5], ["Se", "4i", 0.2432, 0, 0.7101], ["Se", "8j", 0.2328, 0.3366, 0.7082]], "relaxed_in": "r²SCAN+rVV10", "starting_structure": "a calculated one from the Alexandria database"}, "ground_state": {"method": "r²SCAN+rVV10", "program": "our DFT code", "energy_above_hull_meV_per_atom": 2, "magnetic_order": "ferromagnetic", "kind_of_order_is_decided_in_this_method": false}, "notes_on_the_results": {"notes": ["Part of Tl 6p lies far down, among the s bands, which pull its lower mark down to −13.1 eV, and can pull its centre too, which comes out at −4.92 eV, so neither is given as a value.", "Part of Y 4d lies far down, among the s bands, which pull its lower mark down to −11.4 eV, and can pull its centre too, which comes out at −3.73 eV, so neither is given as a value.", "Part of Np 6d lies far down, among the s bands, which pull its lower mark down to −13.1 eV, and can pull its centre too, which comes out at −4.38 eV, so neither is given as a value.", "The remaining notes are on the crystal's structure and ground state.", "The magnetic order is undecided, since the lowest states are too close to rank with confidence.", "The gap depends on the order: in r²SCAN+rVV10 and on the same k-points, another state, with opposed spins and no net moment, has a gap that is 0.39 eV wider."]}, "run_times": {"this_property": ["Our DFT code, r²SCAN+rVV10 single point with density of states (12 atoms, 4×4×4 k-mesh, 648-point k-mesh for the density of states, spin-polarised): 97 s on 16 vCPUs (AMD EPYC)."]}}